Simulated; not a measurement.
{"formula": "CeHf7O16", "space_group": "P1", "property": "effective masses", "method": {"name": "r²SCAN without spin–orbit coupling or phonons, as the bare bands' conductivity masses, averaged over each edge's carriers at 300 K", "program": "The DFT code and BoltzTraP2 26.3.1"}, "notes": ["A carrier's mass is the harmonic mean over directions.", "The distance to the next band is the least at one k-point, among the states within 0.1 eV of the edge.", "A density-of-states mass gives the effective density of states at 300 K, and can lie under the conductivity mass where a band isn't parabolic.", "Values are capped at 50 mₑ. A heavier mass is only rough, and the interpolation's noise can make it far too light.", "The calculated cell is nearly 2 copies of a smaller one. That folds the bands, so the next band can be the same one, brought from another wavevector.", "The remaining notes are on the crystal's structure and ground state.", "The gap in r²SCAN is typically 20 to 30% too narrow, by our tests.", "With spin–orbit coupling a gap in r²SCAN is usually too narrow, so it needn't be nearer the real one than the gap without."], "caution": "Some of these results are doubtful; see the notes after them.", "structure": {"cell": {"a": 7.175, "b": 7.263, "c": 7.323, "alpha": 60.39, "beta": 60.82, "gamma": 89.68}, "sites": [["Ce", "1a", 0.0023, 0.0022, -0.0019], ["Hf", "1a", 0.0262, 0.5426, 0.9484], ["Hf", "1a", 0.0468, 0.026, 0.4463], ["Hf", "1a", 0.4942, 0.0048, 0.5104], ["Hf", "1a", 0.5095, 0.4938, 0.0093], ["Hf", "1a", 0.522, 0.0413, 0.9453], ["Hf", "1a", 0.5367, 0.5188, 0.4494], ["Hf", "1a", 0.9918, 0.5157, 0.5098], ["O", "1a", 0.0025, 0.3403, 0.8346], ["O", "1a", 0.1247, 0.8931, 0.7357], ["O", "1a", 0.1734, 0.8742, 0.2228], ["O", "1a", 0.1776, 0.3576, 0.1166], ["O", "1a", 0.3072, 0.4824, 0.3537], ["O", "1a", 0.3712, 0.6757, 0.6178], ["O", "1a", 0.4018, 0.1703, 0.697], ["O", "1a", 0.4065, 0.116, 0.2439], ["O", "1a", 0.4896, 0.8112, 0.8515], ["O", "1a", 0.6162, 0.3974, 0.7494], ["O", "1a", 0.6561, 0.8439, 0.1289], ["O", "1a", 0.6726, 0.3887, 0.2016], ["O", "1a", 0.8153, 0.0088, 0.3499], ["O", "1a", 0.8731, 0.1701, 0.6353], ["O", "1a", 0.8761, 0.6771, 0.7083], ["O", "1a", 0.8963, 0.6036, 0.2544]], "relaxed_in": "r²SCAN", "starting_structure": "an ordered model of a disordered alloy, made by putting other elements into a structure from the Materials Project or the Crystallography Open Database and relaxing it with the learned potential PET-OMat"}, "values": {"electron_mass_mₑ": "over 50", "electron_masses_by_direction_mₑ": {"at 37° from the normal to the bc plane": "over 50", "at 29° from a": "over 50", "at 10° from the normal to the ac plane": "over 50"}, "electron_density_of_states_mass_mₑ": 38, "effective_density_of_conduction_states_at_300_K_per_cm3": 5.9e+21, "distance_to_the_next_conduction_band_eV": 0.08, "hole_mass_mₑ": 2.7, "hole_masses_by_direction_mₑ": {"at 3° from the normal to the ab plane": 1.4, "at 15° from b": 3.7, "at 15° from a": 6.9}, "hole_density_of_states_mass_mₑ": 2.9, "effective_density_of_valence_states_at_300_K_per_cm3": 1.2e+20, "distance_to_the_next_valence_band_eV": 0.07}, "ground_state": {"method": "r²SCAN", "program": "dft", "energy_above_hull_meV_per_atom": 44, "magnetic_order": "none"}, "notes_on_the_results": {"notes": ["Electrons: 860 mₑ at 37° from the normal to the bc plane, 1500 at 29° from a and 3600 at 10° from the normal to the ac plane, with a harmonic mean of 1400. Their density-of-states mass, with all bands and valleys, is 38.3 mₑ. At the edge's own wavevector, the next band lies 0.09 eV higher. Among the states within 0.1 eV of the edge, that vertical distance falls to about 0.08 eV.", "The conduction band may be cerium's 4f, which r²SCAN misplaces.", "The remaining notes are on the crystal's structure and ground state.", "The ground state's band edges weren't searched for again with spin–orbit coupling, so its gap with that may be too wide."], "on_the_method": {"known_error": "We have no test on bands as narrow as its electrons', whose masses depend strongly on the functional, and whose real carriers often hop as small polarons."}}, "run_times": {"this_property": ["r²SCAN single point with band energies, 5 runs (24 atoms, 36 k-points): from 51 s (bands at 112 k-points) to 2.2 min (bands at 320 k-points) on 16 vCPUs (AMD EPYC), summing to 7.7 min.", "r²SCAN single point with band energies (24 atoms, 36 k-points, bands at 1 k-point): 33 s on 4 vCPUs (AMD EPYC).", "BoltzTraP2, band interpolation and Boltzmann transport (24 atoms, 11 bands, 641 irreducible k-points): 10 s on 4 vCPUs (Intel Xeon).", "Together these used 2.1 vCPU-hours."]}}